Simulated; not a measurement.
{"formula": "La2Pd4GaSn3", "space_group": "P-4m2", "property": "plasma frequency and Fermi velocity", "method": {"name": "r²SCAN", "program": "The DFT code and BoltzTraP2 26.3.1", "known_error": "In our tests on 28 metals, its plasma frequencies missed the measured ones by 13% in the median and were mostly too high, most of all in the magnets Fe and FeSn, at 1.7 and 2.6 times the measured."}, "notes": ["BoltzTraP2 interpolated the bands from 605 irreducible k-points. The sums over the Fermi surface are at 300 K, without spin–orbit coupling. The plasma frequency is Drude's, unscreened. All electrons are taken to have one mean free path λ, which isn't calculated. Correlations that make electrons heavier are left out."], "structure": {"cell": {"a": 4.558, "c": 10.593}, "sites": [["La", "2g", 0, 0.5, 0.2528], ["Pd", "1a", 0, 0, 0], ["Pd", "1b", 0.5, 0.5, 0], ["Pd", "2g", 0, 0.5, 0.6223], ["Ga", "1c", 0.5, 0.5, 0.5], ["Sn", "1d", 0, 0, 0.5], ["Sn", "2g", 0, 0.5, 0.8696]], "relaxed_in": "r²SCAN", "starting_structure": "a calculated one from the Alexandria database"}, "values": {"plasma_frequency_eV": 4.25, "rms_fermi_velocity_1e5_m_per_s": 5.05, "resistivity_times_mean_free_path_1e-16_ohm_m2": 14.9, "lowest_plasma_frequency_eV": 3.27, "highest_plasma_frequency_eV": 4.67, "resistivity_times_mean_free_path_along_best_axis_1e-16_ohm_m2": 12.3, "resistivity_times_mean_free_path_along_worst_axis_1e-16_ohm_m2": 25.9}, "ground_state": {"method": "r²SCAN", "program": "dft", "energy_above_hull_meV_per_atom": 3, "magnetic_order": "none"}, "notes_on_the_results": {"notes": ["The plasma frequency is 4.67 eV in the ab plane and 3.27 along c, with a root mean square of 4.25. On their own k-mesh, these sums have 0.60 states per eV and atom at the Fermi level.", "The resistivity times λ is 12.3 × 10⁻¹⁶ Ω m² in the ab plane and 25.9 along c, with a harmonic mean of 14.9."]}, "run_times": {"this_property": ["r²SCAN single point with band energies (10 atoms, 196 k-points, bands at 40 k-points): 27 s on 4 vCPUs (AMD EPYC).", "r²SCAN single point with band energies, 6 runs (10 atoms, 196 k-points): from 15 s (bands at 105 k-points) to 65 s (bands at 320 k-points) on 16 vCPUs (AMD EPYC), summing to 3.3 min.", "BoltzTraP2, band interpolation and Boltzmann transport, 4 runs (10 atoms): from 7 s (7 bands, 40 irreducible k-points) to 9 s (8 bands, 605 irreducible k-points) on 4 vCPUs (AMD EPYC), summing to 32 s.", "Together these used 57 vCPU-minutes."]}}